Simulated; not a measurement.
{"fragment": "CH2OH", "formula": "CH3O", "covered_by": "Me-amd*, 5 in the cell, or 3.1 a nm²", "abbreviations": {"Me-amd": "N,N'-dimethylacetamidinate, C4H9N2"}, "face": "Ru(0001)", "about": "Part of a network of reactions for the thermal atomic layer deposition of Ru on itself. The slab was cut from the crystal at rev-vdW-DF2's lattice (a = 2.711, c = 4.276 Å), and is 6.4 Å thick, with its lowest 50% of atoms held. In rev-vdW-DF2's tests of this slab with Cl, CO and an adatom, a finer k-mesh than the energies' moved an energy of adsorption by up to 0.01 eV (0.5%), a wider cell (where the site was the same) by 0.01 eV (0.6%), and more held layers by 0.07 eV (3.3%), where the percentages are of those energies' mean size.", "method": "Plane-wave PAW DFT in our DFT code. rev-vdW-DF2 made the structures and vibrations, from starts that learned potentials proposed, and r²SCAN+rVV10, optB88-vdW and RPBE are single points on those structures. optB88-vdW is close kin to rev-vdW-DF2, so their agreement shows little. RPBE has no dispersion, so it binds large fragments too weakly, to the slab and to each other. A star marks what is adsorbed. Energies are electronic, with no zero-point energy unless they say so. PET-MAD ran with D3 dispersion. The slab is Ru100, with its lowest 50 atoms held, in a cell of 1.59 nm² by 25 Å, with a dipole correction. Its k-mesh is 2×2 shifted for structures and 3×3 shifted for energies, which are extrapolated from a Gaussian smearing of 0.2 eV. Each energy had a search for lower electronic states. rev-vdW-DF2's also tested for a magnet, and the other methods have spin only where it found one. In a bond or a structure the slab's atoms are marked (s) and the layer's (l), and z is from the slab's highest atom under the layer alone. Atoms count as bonded within 1.22 times the sum of their covalent radii plus 0.1 Å, and hollows of different stacking aren't told apart. Wavenumbers are with the slab held still, so by the reduced mass the stretch of a bond to one of its atoms is too low, by up to about half where that atom is much the lighter. The layer is held still too, so the stretch of a heavy atom's bond to one of its light atoms can be several times too low. The layer's copies are spectators, and whatever the equation names is added to them. Every structure has that same count, which stay whole on the slab but are arranged anew, and its energy is taken against the layer alone, as its own search arranged it, which needn't be the lowest way. What is added can squeeze the spectators into the rest of a small cell, which can cost more than on a wide face at this coverage. Only a metal atom that is added, bare or in a complex, may bond to spectators, and not if one of its ligands is their like. Any other bond to one counts as another species, and so as another step. Whether such a layer would form, or last at a process's temperature, isn't tested here.", "the_layer_alone_in_rev-vdW-DF2": {"copies_by_their_bonds": {"N to 1 Ru (×2)": 3, "N to 1 Ru; N to 2 Ru": 2}}, "known_errors": ["Against 9 binding energies of H, O and small molecules on Ru, Rh and Ir, derived from measurements, the mean absolute error was 0.33 eV (29% of the mean size) in rev-vdW-DF2, 0.49 (43%) in r²SCAN+rVV10, 0.33 (29%) in optB88-vdW and 0.29 (25%) in RPBE. In rev-vdW-DF2, all of them were too strong. RPBE's error is mostly that of NH₃ and two alkanes, which it binds too weakly or not at all. In rev-vdW-DF2, 7 differences between them of over 0.2 eV (0.61 on average) were 25% off, and 100% had the right sign. So rev-vdW-DF2 missed our pass mark (0.2 eV and 25%, with differences under 50% off and 85% right in sign). Trends between faces are barely tested. No measured case had a halogen, a precursor or a large ligand, or was on Mo or a compound.", "That check is of clean faces. Among spectators only two values were checked, water's binding among O on Ru and CO's barrier to burning among O on Rh (with 0.44 of a layer, against the measured 0.5), and the mean absolute error was 0.18 eV (20% of the mean size) in rev-vdW-DF2, 0.33 (37%) in r²SCAN+rVV10, 0.18 (21%) in optB88-vdW and 0.27 (30%) in RPBE. These are too few for a pass.", "A lower arrangement may exist. A fragment that is no step's reactant has seldom had such a start.", "Of 161 random states and tops on covered faces, a search twice as long from another seed found one lower by over 0.1 eV for 29 (18%), by 1.12 eV at most, and only a higher one for 25. It found one for 1 of the 2 that had none.", "In 14 random cases with no spin in the narrower cells, VASP's r²SCAN+rVV10 gave the saddles' heights over their two ends within 0.008 eV of this program's on average (1.0% of their mean size), and 0.04 eV at worst."], "search": "The learned potential PET-MAD relaxed 73 starts, and then 32 changes to the lowest. Some were set aside, as a spectator broke up (4 starts); it bonded to a spectator (1 start). Another learned potential relaxed the lowest again. DFT relaxed 4 of the proposed structures.", "reaction": "CH4(g) + H2O(g) → CH2OH* + 1.5 H2(g)", "its_energy_eV": {"covered": {"rev-vdW-DF2": 1.25, "r²SCAN+rVV10": 1.13, "optB88-vdW": 1.29, "RPBE": 2.72, "range": "1.59 eV, 100% of their mean size (0.16 eV without RPBE)", "signs": "agree"}, "clean": {"rev-vdW-DF2": 0.78, "r²SCAN+rVV10": 0.74, "optB88-vdW": 0.83, "RPBE": 1.71}}, "rise_from_the_clean_face_eV": {"rev-vdW-DF2": 0.47, "r²SCAN+rVV10": 0.39, "optB88-vdW": 0.46, "RPBE": 1.01, "range": "0.62 eV, 106% of their mean size (0.08 eV without RPBE)", "signs": "agree"}, "in_rev-vdW-DF2": {"bonded": "C to 2 Ru; H to 1 Ru; O to 1 Ru", "bonded_on_the_clean_face": "C to 2 Ru; H to 1 Ru; O to 1 Ru", "bonds_to_the_slab_Å": {"C1–Ru(s)": [2.16, 2.34], "H2–Ru(s)": [1.98], "O4–Ru(s)": [2.27]}, "own_bonds_Å": {"C1–H2": 1.15, "C1–H3": 1.11, "C1–O4": 1.47, "O4–H5": 1.0}, "bader_charge_e": -0.34, "bader_charges_e": {"C1": 0.14, "H2": -0.01, "H3": 0.01, "O4": -1.04, "H5": 0.57}, "work_function_eV": {"the_layer_alone": 2.63, "with_it": 2.55}, "wavenumbers_cm-1": "194 249 291 320 435 582 786 838 1056 1184 1322 1416 2459 2880 3143", "to_the_nearest_spectators_Å": ["H5–N(l) 1.79", "O4–H(l) 2.42", "H3–H(l) 2.47"], "structure_Å": "C1 0.00 0.00 1.72; H2 0.30 1.10 1.85; H3 -0.73 -0.11 2.55; O4 1.22 -0.73 2.08; H5 0.93 -1.68 2.10; Ru(s) -0.86 -0.88 -0.05; Ru(s) 0.44 1.39 -0.11; Ru(s) 1.85 -0.95 -0.09; N(l) 0.27 -3.35 2.12; H(l) 3.26 -0.20 3.27; H(l) -1.53 2.15 3.15"}, "notes": ["Some of the clean face's values are from a cell of another width."], "run_times": ["a search for a fragment's layers with the learned potential PET-MAD (220 atoms): 5,787 s on 16 vCPUs (AMD EPYC).", "anneals by molecular dynamics, and relaxations with a learned potential, and not DFT (175 atoms): 136 s on one shared H100.", "relaxations with a learned potential, and not DFT, 2 runs (175 to 180 atoms): 3 s each on one shared H100.", "rev-vdW-DF2 relaxation of a slab in our DFT code, 8 runs (175 to 180 atoms): 212 to 3,032 s each on 16 vCPUs (AMD EPYC, Intel Xeon).", "rev-vdW-DF2 single point on a slab in our DFT code, with a search for lower electronic states, 3 runs (175 to 180 atoms): 58 to 1,022 s each on 16 vCPUs (AMD EPYC).", "a search for a fragment's poses with the learned potential PET-MAD (105 atoms): 283 s on 16 vCPUs (Intel Xeon).", "a search for a fragment's poses among spectators with the learned potential PET-MAD (180 atoms): 1,496 s on 16 vCPUs (Intel Xeon).", "r²SCAN+rVV10 single point on a slab in our DFT code, with a search for lower electronic states, 2 runs (175 to 180 atoms): 311 to 371 s each on 16 vCPUs (AMD EPYC).", "optB88-vdW single point on a slab in our DFT code, with a search for lower electronic states, 2 runs (175 to 180 atoms): 117 to 269 s each on 16 vCPUs (AMD EPYC, Intel Xeon).", "RPBE single point on a slab in our DFT code, with a search for lower electronic states, 2 runs (175 to 180 atoms): 86 to 93 s each on 16 vCPUs (AMD EPYC).", "rev-vdW-DF2 force constants of an adsorbate by finite differences in our DFT code (180 atoms): 1,550 s on 16 vCPUs (Intel Xeon)."]}